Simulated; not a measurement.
{"formula": "Lu4B3C4", "space_group": "P-1", "property": "plasma frequency and Fermi velocity", "method": {"name": "r²SCAN", "program": "The DFT code and BoltzTraP2 26.3.1", "known_error": "In our tests on 28 metals, its plasma frequencies missed the measured ones by 13% in the median and were mostly too high, most of all in the magnets Fe and FeSn, at 1.7 and 2.6 times the measured."}, "notes": ["BoltzTraP2 interpolated the bands from 781 irreducible k-points. The sums over the Fermi surface are at 300 K, without spin–orbit coupling. The plasma frequency is Drude's, unscreened. All electrons are taken to have one mean free path λ, which isn't calculated. Correlations that make electrons heavier are left out.", "The remaining notes are on the crystal's structure and ground state.", "The crystal's structure is within 0.1 Å of space group C2/m."], "structure": {"cell": {"a": 3.396, "b": 3.483, "c": 11.775, "alpha": 92.38, "beta": 98, "gamma": 90.02}, "sites": [["Lu", "2i", 0.1775, 0.9795, 0.3496], ["Lu", "2i", 0.4231, 0.5469, 0.8578], ["B", "1a", 0, 0, 0], ["B", "2i", 0.269, 0.5055, 0.5405], ["C", "2i", 0.0681, 0.9462, 0.1237], ["C", "2i", 0.3315, 0.5234, 0.6692]], "relaxed_in": "r²SCAN", "starting_structure": "a calculated one from the Materials Project"}, "values": {"plasma_frequency_eV": 3.49, "rms_fermi_velocity_1e5_m_per_s": 6.04, "resistivity_times_mean_free_path_1e-16_ohm_m2": 25.4, "lowest_plasma_frequency_eV": 2.23, "highest_plasma_frequency_eV": 4.17, "resistivity_times_mean_free_path_along_best_axis_1e-16_ohm_m2": 18.6, "resistivity_times_mean_free_path_along_worst_axis_1e-16_ohm_m2": 64.0}, "ground_state": {"method": "r²SCAN", "program": "dft", "energy_above_hull_meV_per_atom": 0, "magnetic_order": "none"}, "notes_on_the_results": {"notes": ["The plasma frequency is 4.17 eV along a, 3.76 at 2° from b and 2.23 normal to the ab plane, with a root mean square of 3.49. On their own k-mesh, these sums have 0.16 states per eV and atom at the Fermi level.", "The resistivity times λ is 18.6 × 10⁻¹⁶ Ω m² at 2° from a, 20.5 at 2° from b and 64.0 normal to the ab plane, with a harmonic mean of 25.4."]}, "run_times": {"this_property": ["r²SCAN single point with band energies, 3 runs (11 atoms, 360 k-points): from 16 s (bands at 320 k-points) to 27 s (bands at 781 k-points) on 16 vCPUs, summing to 64 s.", "BoltzTraP2, band interpolation and Boltzmann transport, 2 runs (11 atoms, 6 bands): 5 s (271 irreducible k-points) and 5 s (781 irreducible k-points) on 4 vCPUs (AMD EPYC).", "Together these used 18 vCPU-minutes."]}}